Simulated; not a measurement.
{"title": "The residual resistivity of amorphous LuSi", "composition, at.%": {"Lu": 50.0, "Si": 50.0}, "the perfect crystal": "LuSi (CrB type), Cmcm (63)", "series": ["The residual resistivity of amorphous Lu–Si", "The residual resistivity of LuSi (CrB type) as it loses its order", "The residual resistivity of amorphous silicides"], "method": "The Kubo–Greenwood formula, summed by our own script on the levels and velocities of plane-wave PAW DFT in VASP 6.6.1, in r²SCAN, PBEsol and LDA, all on structures that PBEsol relaxed at 400 eV on 2×2×2 k-points. Each method has one self-consistent run on each cell, on 8 other inequivalent k-points, at 400 eV, with a Gaussian smearing of 0.1 eV and the PBE PAW datasets Si and Lu_3. The runs have no spin, and no moments were tried. A periodic cell conducts perfectly by itself, so each one's conductivity, as a mean over directions, was summed with an added scattering rate η of 0.1 to 0.5 eV (a Lorentzian's half width), and fitted to 1/(ρ + aη) + cη. The result is the cells' mean ρ, and the extrapolation is our own. The atoms are at rest, so it leaves out phonons, as well as grain boundaries, surfaces, spin–orbit coupling and localisation beyond the cell.", "structures found by": "Three glasses of 140 atoms in a cube were quenched on the learned potential PET-MAD-XS, which has no spin, with every mass set to 40 u. Each random packing was held at 3200 K for 4 ps, cooled to 960 K at a fixed volume, in 20 ps, and then further at zero pressure. The learned potential PET-MAD relaxed its atoms, and PBEsol then relaxed those and its volume. That is a far faster quench than any real one, and a deposited film may be less dense, differently ordered, partly crystalline or of several phases.", "our tests": "We haven't tested the size of the glass's cell, or the speed of its quench.", "lab check": "This method missed its lab check on glasses. r²SCAN (or PBEsol, for one with moments) was off by a factor of 1.5 on average, where our limit for passing is 1.35, against the measured resistivities of 14 amorphous alloys of transition metals with Si, Al or N. It was too low for 12 of them, and sevenfold too low for the richest in Si. It also put two of Ti with Si in the wrong order, among three pairs that differ only in composition. All were of two elements, only one had N, and none had Cu, Ru, Rh, Ir, B, C, O or two transition metals.", "results": {"r²SCAN": {"the residual resistivity, in µΩ·cm": 271, "the same from each cell alone, µΩ·cm": [276, 261, 277], "the same from η of 0.2 to 0.6 eV, µΩ·cm": 270, "states at the Fermi level, per eV and atom": 0.47, "the perfect crystal's states there": 0.41, "energy over the perfect crystal, eV per atom": 0.268}, "PBEsol": {"the residual resistivity, in µΩ·cm": 242, "the same from each cell alone, µΩ·cm": [246, 238, 241], "the same from η of 0.2 to 0.6 eV, µΩ·cm": 242, "states at the Fermi level, per eV and atom": 0.54, "the perfect crystal's states there": 0.45, "energy over the perfect crystal, eV per atom": 0.272}, "LDA": {"the residual resistivity, in µΩ·cm": 241, "the same from each cell alone, µΩ·cm": [246, 237, 241], "the same from η of 0.2 to 0.6 eV, µΩ·cm": 242, "states at the Fermi level, per eV and atom": 0.54, "the perfect crystal's states there": 0.45, "energy over the perfect crystal, eV per atom": 0.275}}, "the methods' range, as % of their mean": 12, "each element's rough share of the states at the Fermi level within the atoms' spheres, in r²SCAN, %": {"Lu": 85, "Si": 15}, "the relaxed cells, in PBEsol": {"density, g/cm³": 8.14, "the perfect crystal's density, g/cm³": 8.6, "swelling over the perfect crystal with as many atoms, % by volume (unsure by 0.5 points or more)": 5.7, "shortest and typical distance from an atom of the first element to the nearest of the second, Å": {"Lu–Lu": [3.04, 3.3], "Lu–Si": [2.57, 2.77], "Si–Si": [2.22, 2.42]}}, "the first cell": {"vectors, Å": [[14.29, 0.0, 0.0], [0.0, 14.29, 0.0], [0.0, 0.0, 14.29]], "atoms, Å": [["Si", 10.43, 10.46, 7.57], ["Si", 5.36, 5.07, 3.65], ["Si", 5.47, 1.03, 3.85], ["Si", 14.03, 1.67, 9.39], ["Si", 9.45, 11.61, 3.48], ["Si", 5.68, 12.39, 0.35], ["Si", 9.27, 4.64, 5.0], ["Si", 11.9, 6.23, 9.59], ["Si", 6.22, 10.93, 7.32], ["Si", 4.24, 6.45, 5.32], ["Si", 10.68, 12.76, 9.01], ["Si", 13.47, 10.67, 5.04], ["Si", 4.89, 7.06, 10.79], ["Si", 7.43, 13.42, 13.26], ["Si", 4.13, 3.16, 11.74], ["Si", 9.21, 1.28, 2.32], ["Si", 12.05, 5.84, 5.23], ["Si", 12.23, 3.66, 6.26], ["Si", 4.87, 5.42, 1.34], ["Si", 10.37, 6.73, 1.56], ["Si", 8.98, 0.43, 6.72], ["Si", 3.19, 11.64, 5.04], ["Si", 3.74, 13.75, 13.98], ["Si", 12.72, 14.08, 4.08], ["Si", 14.09, 8.67, 8.62], ["Si", 11.7, 2.13, 12.87], ["Si", 1.8, 2.98, 3.93], ["Si", 2.59, 11.82, 9.53], ["Si", 11.09, 9.84, 4.41], ["Si", 10.35, 2.18, 10.74], ["Si", 6.96, 12.73, 11.03], ["Si", 1.93, 8.12, 9.61], ["Si", 6.08, 3.69, 7.59], ["Si", 4.05, 10.35, 3.25], ["Si", 1.91, 12.4, 0.57], ["Si", 1.34, 3.75, 1.73], ["Si", 3.03, 0.87, 6.61], ["Si", 14.05, 9.52, 1.19], ["Si", 1.9, 10.81, 13.06], ["Si", 10.54, 13.67, 3.31], ["Si", 7.66, 5.49, 8.37], ["Si", 8.32, 3.2, 1.13], ["Si", 0.87, 8.72, 4.78], ["Si", 3.09, 0.96, 4.22], ["Si", 0.99, 3.59, 9.32], ["Si", 1.73, 8.37, 2.36], ["Si", 6.72, 8.59, 7.65], ["Si", 0.2, 9.1, 13.12], ["Si", 13.77, 0.67, 13.42], ["Si", 0.69, 4.81, 12.29], ["Si", 5.67, 14.16, 9.34], ["Si", 7.48, 8.35, 3.57], ["Si", 12.3, 11.66, 10.68], ["Si", 11.31, 14.03, 13.49], ["Si", 0.11, 6.45, 5.09], ["Si", 3.26, 7.18, 0.65], ["Si", 3.86, 1.88, 13.93], ["Si", 10.3, 10.47, 13.73], ["Si", 13.12, 14.25, 6.45], ["Si", 12.43, 5.6, 1.3], ["Si", 11.29, 6.61, 11.83], ["Si", 5.73, 12.05, 5.17], ["Si", 7.8, 5.44, 12.57], ["Si", 7.02, 8.64, 1.11], ["Si", 14.22, 13.38, 2.27], ["Si", 9.25, 9.71, 11.51], ["Si", 3.37, 14.08, 10.1], ["Si", 2.28, 4.58, 7.62], ["Si", 9.2, 8.32, 7.65], ["Si", 5.36, 9.18, 11.77], ["Lu", 12.44, 0.12, 10.94], ["Lu", 3.76, 2.42, 8.9], ["Lu", 8.51, 0.37, 9.53], ["Lu", 1.11, 13.89, 8.33], ["Lu", 2.7, 5.39, 10.45], ["Lu", 2.88, 4.55, 13.88], ["Lu", 0.52, 6.63, 0.41], ["Lu", 1.55, 2.11, 11.68], ["Lu", 8.31, 10.13, 5.59], ["Lu", 1.53, 10.47, 7.02], ["Lu", 9.78, 12.45, 11.76], ["Lu", 11.31, 8.98, 9.86], ["Lu", 10.39, 4.61, 13.71], ["Lu", 10.76, 1.73, 4.85], ["Lu", 12.86, 7.82, 3.09], ["Lu", 0.54, 2.4, 6.54], ["Lu", 7.68, 5.89, 2.01], ["Lu", 6.21, 4.43, 10.54], ["Lu", 7.36, 2.98, 3.91], ["Lu", 7.31, 10.52, 13.25], ["Lu", 1.54, 1.0, 1.11], ["Lu", 6.51, 0.73, 1.16], ["Lu", 13.22, 11.88, 13.67], ["Lu", 1.26, 10.99, 3.02], ["Lu", 2.35, 5.78, 3.31], ["Lu", 6.1, 0.9, 6.71], ["Lu", 10.52, 4.06, 2.63], ["Lu", 10.32, 5.8, 7.43], ["Lu", 14.03, 7.16, 11.16], ["Lu", 9.1, 7.68, 13.38], ["Lu", 4.13, 12.67, 7.48], ["Lu", 2.74, 8.22, 12.32], ["Lu", 4.01, 13.1, 2.63], ["Lu", 9.43, 12.84, 0.89], ["Lu", 6.13, 3.59, 13.83], ["Lu", 10.81, 12.63, 5.9], ["Lu", 12.37, 8.42, 6.52], ["Lu", 7.84, 13.78, 4.28], ["Lu", 9.51, 4.82, 10.48], ["Lu", 13.57, 4.1, 3.59], ["Lu", 8.2, 10.93, 9.21], ["Lu", 12.06, 8.22, 14.04], ["Lu", 9.67, 9.36, 1.92], ["Lu", 4.68, 9.22, 5.75], ["Lu", 13.63, 3.5, 14.2], ["Lu", 12.12, 0.95, 1.57], ["Lu", 12.27, 11.5, 2.55], ["Lu", 8.74, 3.09, 7.31], ["Lu", 1.06, 13.43, 5.02], ["Lu", 4.37, 9.51, 9.12], ["Lu", 7.58, 7.68, 10.3], ["Lu", 6.71, 11.0, 2.65], ["Lu", 4.07, 10.05, 0.5], ["Lu", 12.77, 3.82, 10.75], ["Lu", 5.42, 0.7, 11.94], ["Lu", 4.88, 6.23, 8.08], ["Lu", 5.72, 7.02, 13.52], ["Lu", 9.89, 7.3, 4.47], ["Lu", 13.81, 5.48, 7.75], ["Lu", 4.05, 3.51, 5.63], ["Lu", 0.48, 10.46, 10.65], ["Lu", 2.02, 7.26, 6.93], ["Lu", 4.12, 2.89, 2.3], ["Lu", 13.03, 11.55, 7.93], ["Lu", 11.47, 1.41, 8.1], ["Lu", 9.03, 1.43, 13.32], ["Lu", 7.06, 6.31, 5.65], ["Lu", 4.89, 7.79, 2.86], ["Lu", 1.45, 13.33, 12.05], ["Lu", 4.32, 11.78, 11.77]]}, "run_times": ["melting and quenching, on the learned potential PET-MAD-XS, 3 runs (140 atoms): 1,216 to 1,227 s each on 4 vCPUs (AMD EPYC).", "relaxations with the learned potential PET-MAD, and not DFT, 4 runs (140 to 192 atoms): 22 to 38 s each on 4 vCPUs (AMD EPYC).", "PBEsol relaxation, in VASP, 7 runs (140 to 192 atoms): 1,470 to 3,117 s each on 32 vCPUs (AMD EPYC, Intel Xeon).", "r²SCAN single point with optical matrix elements, in VASP, 6 runs (140 to 192 atoms): 1,013 to 3,736 s each on 32 vCPUs (AMD EPYC).", "PBEsol single point with optical matrix elements, in VASP, 6 runs (140 to 192 atoms): 899 to 2,698 s each on 32 vCPUs (AMD EPYC, Intel Xeon).", "LDA single point with optical matrix elements, in VASP, 6 runs (140 to 192 atoms): 781 to 2,481 s each on 32 vCPUs (AMD EPYC, Intel Xeon)."]}